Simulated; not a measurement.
{"formula": "Ti2PdCuGa2", "space_group": "P-6m2", "property": "Bader charges", "method": {"name": "r²SCAN, with Bader's analysis of the density", "program": "our DFT code", "known_error": "In our tests on over 100 crystals, our DFT code's and VASP's mean charges of an element differed by 0.01 e in the median, and by about 0.3 e at most, in perchlorates, where our DFT code's match a calculation with all the electrons."}, "notes": ["Sites are numbered by element in the order of the structure's list, and are given only where an element's atoms differ by 0.05 e or more.", "A Bader charge is not an oxidation state: in a salt it's usually smaller, and in an alloy it also counts how the atoms share the space.", "Our own script averages the atoms' charges, and gives any maximum of the density on a bond between two like atoms of a non-metal or metalloid to those atoms.", "Electrons between the atoms, as in an electride, count as an atom's unless the density has a maximum there.", "The remaining notes are on the crystal's structure and ground state.", "r²SCAN can give a metal moments that are too large, or that the real one lacks, and can choose the wrong order."], "caution": "The crystal's structure or ground state is in some doubt; see the notes after the results.", "structure": {"cell": {"a": 4.276, "c": 5.657}, "sites": [["Ti", "2g", 0, 0, 0.2483], ["Pd", "1c", "1/3", "2/3", 0], ["Cu", "1f", "2/3", "1/3", 0.5], ["Ga", "1d", "1/3", "2/3", 0.5], ["Ga", "1e", "2/3", "1/3", 0]], "relaxed_in": "r²SCAN", "starting_structure": "a calculated one from the Open Quantum Materials Database"}, "values": {"mean_charges_e": {"Ti": 1.3, "Pd": -1.27, "Cu": -0.66, "Ga": -0.33}, "charges_of_unlike_sites_e": {"Ga1": -0.45, "Ga2": -0.21}, "mean_basin_volumes_Å3": {"Ti": 11.0, "Pd": 19.8, "Cu": 15.7, "Ga": 16.1}}, "ground_state": {"method": "r²SCAN", "program": "our DFT code", "energy_above_hull_meV_per_atom": 16, "magnetic_order": "ferromagnetic", "kind_of_order_is_decided_in_this_method": false}, "notes_on_the_results": {"notes": ["The remaining notes are on the crystal's structure and ground state.", "The magnetic order is undecided, since the lowest states are too close to rank with confidence."]}, "run_times": {"this_property": ["Our DFT code, r²SCAN single point with Bader charges (6 atoms, 12×12×12 k-mesh, spin-polarised): 2.1 min on 4 vCPUs (AMD EPYC)."]}}